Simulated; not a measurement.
{"formula": "RbNa3Li12Si4O16", "space_group": "I4/m", "property": "lattice thermal conductivity", "of": {"temperature_K": 300}, "method": {"name": "the phonons' Boltzmann equation with three-phonon, four-phonon and isotope scattering, and wave-like tunnelling between branches, on forces from r²SCAN", "program": "The DFT code, phono3py 4.13 and FourPhonon 1.3, with our own scripts for the force constants", "known_error": "Our test against measurement left out runs that failed such a check."}, "notes": ["The crystal is taken as perfectly ordered, and any mixing of its elements on one kind of site, as in a solid solution, would usually lower the conductivity, and greatly if their masses differ widely.", "An element's sites are numbered in the order in which the structure lists them.", "Wavevectors q are in the reciprocal axes of the conventional cell.", "The remaining notes are on the crystal's structure and ground state.", "The gap in r²SCAN is typically 20 to 30% too narrow, by our tests."], "caution": "Some of these results are doubtful; see the notes after them.", "values": {"conductivity_W_per_m_K": null}, "structure": {"cell": {"a": 10.843, "c": 6.285}, "sites": [["Rb", "2a", 0, 0, 0], ["Na", "2b", 0, 0, 0.5], ["Na", "4d", 0, 0.5, 0.25], ["Li", "8h", 0.0733, 0.2851, 0], ["Li", "16i", 0.1071, 0.7658, 0.256], ["Si", "8h", 0.2197, 0.5748, 0], ["O", "8h", 0.1067, 0.6739, 0], ["O", "8h", 0.161, 0.4347, 0], ["O", "16i", 0.084, 0.1964, 0.2837]], "relaxed_in": "r²SCAN", "starting_structure": "a calculated one from the Materials Project"}, "ground_state": {"method": "r²SCAN", "program": "dft", "energy_above_hull_meV_per_atom": 0, "magnetic_order": "none"}, "notes_on_the_results": {"notes": ["The conductivity isn't settled, since the mesh of phonons is too coarse for it.", "The solution itself came to 2.85 W/(m K), as a mean over directions. That and the figures below may be far off, and count as no values. The force constants were fitted to the forces in 40 randomly displaced supercells, with Born charges found by perturbation theory with r²SCAN.", "By direction, the solution came to 2.59 W/(m K) in the plane of a and b, and 3.37 along c.", "The heat capacity is 2.82 MJ/(m³ K). In displacements as large as classical thermal motion's, the cubic forces are 16% of the harmonic ones. The strongest bonds set that figure, which says little of a loosely held atom. Over all the modes, most of which carry little heat, the phonons' widths are on average 3.3% of their frequencies. Four-phonon collisions make 11% of the scattering of those that carry the heat.", "Half of the heat is carried by phonons below 55 cm⁻¹, and nine tenths below 173, in a spectrum that reaches 1019 and whose widest gap runs from 641 to 836. Half is carried by free paths of over 31 nm, in modes that hold 0.36% of the heat capacity. Half is carried by phonons that are faster than 3.6 km/s, and half by those that live longer than 7.1 ps. These medians follow whichever modes still carry the heat, so more scattering can raise them.", "By frequency, in steps of 50 cm⁻¹ from zero, the shares of the heat are 34, 47, 6, 5, 3 and 1%, with 4% above 300. By branch, counted from the lowest at each wavevector, the first 6 carry 27, 33, 18, 3, 2 and 1%, and the other 102 together 16%.", "These are the 8 modes with the largest shares of the heat on this mesh of 126 wavevectors, each with its number of equivalent wavevectors, its frequency, speed and lifetime, and their joint share: branch 2 at q = (1/3, 0, 0), ×4, 45 cm⁻¹, 4.1 km/s, 17 ps, 9.8%; branch 3 at q = (1/3, 0, 0), ×4, 65 cm⁻¹, 5.7 km/s, 7.3 ps, 7.9%; branch 2 at q = (1/3, 0, 1/7), ×8, 54 cm⁻¹, 3.8 km/s, 10 ps, 7.8%; branch 1 at q = (1/3, 0, 0), ×4, 41 cm⁻¹, 3.7 km/s, 15 ps, 6.9%; branch 3 at q = (0, 0, 1/7), ×2, 53 cm⁻¹, 6.6 km/s, 14 ps, 6.5%; branch 1 at q = (1/3, 0, 1/7), ×8, 47 cm⁻¹, 3.6 km/s, 9.3 ps, 6.1%; branch 1 at q = (0, 0, 1/7), ×2, 31 cm⁻¹, 4.0 km/s, 27 ps, 4.7%; branch 2 at q = (0, 0, 1/7), ×2, 31 cm⁻¹, 4.0 km/s, 27 ps, 4.7%. The modes nearest Γ also stand for the longer waves that the mesh misses, so their shares, and those of the lowest frequencies, depend on the mesh.", "It would be 13% higher without four-phonon scattering, 1% higher with one isotope of each element, and the same by relaxation times. Tunnelling between modes gives 22% of it, or 0.63 W/(m K), which is left out of the shares of the heat above. Our own correction for the longest sound waves, which phono3py's mesh samples poorly, gives 18% of the conductivity. In grains of 100 nm, whose walls scatter every phonon, it is 2.21 W/(m K), or 78% as much. That includes 0.63 W/(m K) of tunnelling, which was calculated again with the walls' scattering added to the modes' widths. Of the heat in those grains, tunnelling aside, half is carried below 64 cm⁻¹ and nine tenths below 212, and the lowest three branches carry 69%. With tunnelling, the conductivity within such a grain is 2.02 W/(m K) along a, 2.02 along b and 2.59 along c. Tunnelling isn't calculated again for the mean values without four-phonon scattering and with one isotope of each element, but is held at 0.63 W/(m K).", "By the fitted force constants, the lowest optical mode at Γ is 78 cm⁻¹, moving the atoms mostly along c, with 54% of its kinetic energy on Rb and 31% on Na (28% on Na1); and the lowest mode of the waves that double the cell, at q = (1/2, 1/2, 0), is 68 cm⁻¹, moving the atoms mostly along c, with 68% of its kinetic energy on Rb and 28% on Na (28% on Na1). A mode can be low because its atoms are heavy, so these shares needn't show which atom is held most loosely.", "A separate calculation of its harmonic spectrum, by frozen waves, found no imaginary mode at its own wavevectors."]}, "run_times": {"this_property": ["Drawing of randomly displaced supercells: 3 s on 4 vCPUs (AMD EPYC).", "r²SCAN single point, 44 runs: from 7 s (144 atoms, 2 k-points) to 28 s (180 atoms, 2×2×2 k-mesh) on 16 vCPUs (AMD EPYC), summing to 9.5 min.", "r²SCAN DFPT permittivity and Born charges with their ground state (36 atoms, 32 k-points, further k-points of its own for the field's response): 12 s on 16 vCPUs (AMD EPYC).", "phono3py and FourPhonon, phonon Boltzmann transport with three-phonon scattering and randomly sampled four-phonon processes, after a fit of force constants to given forces (36 atoms, 126 three-phonon q-points): 4.8 min on 16 vCPUs (AMD EPYC).", "Together these used 3.9 vCPU-hours."]}}